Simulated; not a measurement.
{"formula": "Nb4C2AsS", "space_group": "P-6m2", "property": "Bader charges", "method": {"name": "r²SCAN, with Bader's analysis of the density", "program": "our DFT code", "known_error": "In our tests on over 100 crystals, our DFT code's and VASP's mean charges of an element differed by 0.01 e in the median, and by about 0.3 e at most, in perchlorates, where our DFT code's match a calculation with all the electrons."}, "notes": ["Sites are numbered by element in the order of the structure's list, and are given only where an element's atoms differ by 0.05 e or more.", "A Bader charge is not an oxidation state: in a salt it's usually smaller, and in an alloy it also counts how the atoms share the space.", "Our own script averages the atoms' charges, and gives any maximum of the density on a bond between two like atoms of a non-metal or metalloid to those atoms.", "Electrons between the atoms, as in an electride, count as an atom's unless the density has a maximum there."], "structure": {"cell": {"a": 3.337, "c": 11.679}, "sites": [["Nb", "2g", 0, 0, 0.3479], ["Nb", "2h", "1/3", "2/3", 0.1591], ["C", "2i", "2/3", "1/3", 0.2543], ["As", "1a", 0, 0, 0], ["S", "1d", "1/3", "2/3", 0.5]], "relaxed_in": "r²SCAN", "starting_structure": "a calculated one from the Open Quantum Materials Database"}, "values": {"mean_charges_e": {"Nb": 1.54, "C": -1.87, "As": -1.13, "S": -1.26}, "charges_of_unlike_sites_e": {"Nb1": 1.57, "Nb2": 1.5}, "mean_basin_volumes_Å3": {"Nb": 12.4, "C": 11.8, "As": 20.5, "S": 19.1}}, "ground_state": {"method": "r²SCAN", "program": "our DFT code", "energy_above_hull_meV_per_atom": 22, "magnetic_order": "none"}, "run_times": {"this_property": ["Our DFT code, r²SCAN single point with Bader charges (8 atoms, 1,125 k-points): 24 s on 4 vCPUs (AMD EPYC)."]}}